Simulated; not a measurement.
{"formula": "BeGeN2", "space_group": "I-42d", "property": "point defect", "of": {"defect": "Be vacancy"}, "method": {"name": "r²SCAN supercell at one k-point, searched from several starting structures in PBEsol, corrected for its size, and set against HSE06's band edges", "program": "VASP 6.6.1, with our DFT code for the band edges and the permittivity, and pydefect 0.10.1 for the correction", "known_error": "This sort of defect wasn't checked systematically, but donors' levels deeper than 0.1 eV were 0.4 eV from measured ones on average, and anion vacancies' 0.6 eV, and localised holes were up to 0.8 eV too deep; formation energies were 0.5 eV off for Schottky and Frenkel pairs, nearly all in halides, and a like calculation of neutral oxygen vacancies was 0.8 eV off."}, "notes": ["Charges from +4 to −2 were calculated, in a supercell of 96 atoms whose images lie 9.8 Å apart. There, at one mean-value k-point, away from Γ, VASP relaxed 34 defect structures with PBEsol, and then, with r²SCAN, the best at each charge that the defect held. A relaxation stops, often at its first step in the second functional, once it is predicted to gain under 4 meV more in the first or 8 meV in the second, and that gain is counted. One that runs out of steps may have up to 50 meV left. The size correction (after Kumagai and Oba) uses a static permittivity of 8.9 to 9.5 by axis.", "The remaining notes are on the crystal's structure and ground state.", "The gap in r²SCAN is typically 20 to 30% too narrow, by our tests."], "caution": "Some of these results are doubtful; see the notes after them.", "values": {"host_band_gap_eV": 4.46, "stable_charges": [3, 2, 1, 0, -1, -2], "transition_levels": [{"charges": "+3/+2", "above_valence_band_eV": 0.15, "below_conduction_band_eV": 4.31}, {"charges": "+2/+1", "above_valence_band_eV": 0.44, "below_conduction_band_eV": 4.02}, {"charges": "+1/0", "above_valence_band_eV": 1.01, "below_conduction_band_eV": 3.45}, {"charges": "0/-1", "above_valence_band_eV": null, "below_conduction_band_eV": null}, {"charges": "-1/-2", "above_valence_band_eV": 2.05, "below_conduction_band_eV": 2.41, "kind": "hole localised at the defect"}], "formation_energy_with_fermi_level_at_valence_band_top_eV": {"+4": 4.48, "+3": 4.29, "+2": 4.44, "+1": 4.88, "0": 5.89, "-1": 7.21, "-2": 9.25}, "formation_energy_with_fermi_level_in_mid_gap_eV": 4.79, "growth_for_these_energies": {"chemical_potentials_from_elements_at_0_K_eV": {"Be": -1.52}, "in_equilibrium_with": ["elemental Ge", "solid Be₃N₂ from the Materials Project"]}, "unpaired_electrons": {"+3": 1, "+2": 0, "+1": 3, "0": 2, "-1": 1, "-2": 0}, "capture_of_a_carrier": {"charge_before": -1, "captures": "electron", "zero_phonon_line_eV": 2.41, "relaxation_energy_eV": 0.64, "mean_phonon_energy_meV": 78, "huang_rhys_factor": 8.3, "classical_barrier_to_nonradiative_capture_eV": 1.22, "emission_peak_if_radiative_eV": 1.77, "emission_width_at_300_K_eV": 0.55}}, "structure": {"cell": {"a": 4.177, "c": 8.429}, "sites": [["Be", "4a", 0, 0, 0], ["Ge", "4b", 0, 0, 0.5], ["N", "8d", 0.2321, 0.25, 0.125]], "relaxed_in": "r²SCAN", "starting_structure": "a calculated one from the Alexandria database"}, "ground_state": {"method": "r²SCAN", "program": "our DFT code", "energy_above_hull_meV_per_atom": 0, "magnetic_order": "none"}, "notes_on_the_results": {"notes": ["Aligned by the mean electrostatic potential, HSE06's valence-band top lies 0.60 eV below r²SCAN's, and its conduction-band bottom 0.07 eV above r²SCAN's, whose gap is 3.79 eV with the supercell's settings. Unless it is said below, a deep level stays put while those edges move, so its depth changes by that edge's shift.", "The level (0/−1) isn't settled, since if the localised hole comes out too deep, it comes out too near the valence band. The crossing (0/−2) doesn't depend on that, and lies 1.68 eV above the valence-band top. At the level (−1/−2) the hole is localised on a single N (one with 1 Be and 2 Ge neighbours). Its energy is taken from the orbital that it empties, in the distorted cell with that orbital filled, since r²SCAN would spread it out, and moves with the valence-band top from r²SCAN to HSE06.", "At a charge of −2, its 4 nearest N (at first 1.77 Å away) move about 0.15 Å outwards. At a charge of 0, with two unpaired electrons and 72% of the atoms' spin on four N, its 4 nearest N (at first 1.77 Å away) move about 0.15 Å outwards. At a charge of +1, with three unpaired electrons and 73% of the atoms' spin on four N, its 4 nearest N (at first 1.77 Å away) move about 0.2 Å outwards. At a charge of +2, one N atom nearby moves 1.9 Å, into the empty site, and then has 3 N at 1.52 to 1.56 Å. At a charge of +3, with one unpaired electron and 33% of the atoms' spin on one N, one N atom nearby moves 2.0 Å, into the empty site, and then has 3 N at 1.45 to 1.48 Å. At a charge of −1 the defect has the localised hole. 62% of its orbital is on one N. The N's bond to Be, of 1.67 Å, lengthens by 0.05 Å, and its 2 bonds to Ge, of 1.81 Å, lengthen by 0.06 Å.", "By these energies the crystal can't form from N₂ at 1000 K and 1 bar (−1.03 eV for N), so the growth that needs the least of that gas is taken, whether or not it is the best.", "At a charge of −1 the defect can capture an electron from the conduction-band bottom, which frees 2.41 eV. The atoms then move, by 1.3 amu^½ Å in mass-weighted distance, and give 0.64 eV to phonons, so the emission peaks at 1.77 eV. Of that relaxation, 0.19 eV is the correction for the cell's size, mostly for the ions' polarisation beyond it. The motion and its forces are only those within the cell. By the forces that set off that motion, the phonons' mean energy is 78 meV, and so the Huang–Rhys factor is 8.3. That makes the band 0.53 eV wide at half its height in the cold, and 0.55 eV at 300 K. The two states' parabolas cross 1.2 eV up, which is the classical barrier to capture without light. Any error in HSE06's gap passes into these energies. Stiff modes rule the phonons' mean energy, so the Huang–Rhys factor is a lower bound. In our tests in GaN, this method's emission peaks were 0.15 to 0.9 eV too low.", "At a charge of 0 or above, the vacancy's holes can bond the anions around it in many ways. So further starting structures brought those anions together, or moved one towards the empty site. The most promising new structures, if any, were also relaxed in r²SCAN, and count where it finds them clearly lower. A still lower one isn't ruled out. That near the valence-band top, and at so high a charge, (+3/+2) may not lie in the gap at all, given the error of the correction for the cell's size.", "These numbers aren't settled, and are only for information. Counted from the valence-band top, the runs put the level (0/−1) at 1.32 eV.", "At a charge of +4, where it isn't stable, the last carriers may be the band's own, which only so small a cell holds near the defect. The size correction reaches 2.9 eV, so the energy at a charge of +4 and +3 is less sure. The level (+3/+2) lies inside r²SCAN's own valence band, and would leave the gap if it moved with that edge to HSE06's. The level (+2/+1) lies inside r²SCAN's own valence band, and would leave the gap if it moved with that edge to HSE06's. Each charge's spin was chosen at a k-point that splits degenerate levels, and in PBEsol unless another came close there, so a higher one may be the true one. At a charge of +2 and +3 it has in effect become N on Be's site beside a vacancy of N. No barrier to that change was calculated, so a plain vacancy may persist, with other levels. Only the nearest neighbours are listed, so longer bonds may be left out. HSE06 often makes so wide a gap too narrow, by a few tenths of an eV or, in the widest, by over 2 eV, so levels may lie further from one edge or both than is given, and one just inside the true gap may be missed. The edges' error also passes into the formation energies of charged states, and of those with a shallow or localised carrier.", "Another form of this crystal is 3 meV per atom lower, so this one may be unstable to a distortion that this supercell can't hold."]}, "run_times": {"this_property": ["Our DFT code, r²SCAN single point (8 atoms, 128 k-points): 6 s on 4 vCPUs (AMD EPYC).", "Our DFT code, HSE06 single point with band energies (8 atoms, 75 k-points, bands at 1 k-point): 10 s on 16 vCPUs (AMD EPYC).", "Our DFT code, r²SCAN single point with band energies (8 atoms, 245 k-points, bands at 4 k-points): 4 s on 4 vCPUs (AMD EPYC).", "Our DFT code, r²SCAN DFPT Γ-point phonons, permittivity and Born charges with their ground state (8 atoms, 128 k-points, further k-points of its own for the field's response): 21 s on 4 vCPUs (AMD EPYC).", "pydefect, finite-size charge corrections, 40 runs: 2 to 5 s each on 4 vCPUs (AMD EPYC), summing to 90 s.", "Its runs, timed or not, include those on the perfect crystal, and any on an element, but not those behind its hull of competing phases."]}}